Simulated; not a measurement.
{"formula": "ScCoRuAl", "space_group": "F-43m", "property": "magnetic moments under pressure", "method": {"name": "r²SCAN, from cells of slightly less and more volume with the shape and atoms relaxed, at 0 K", "program": "dft", "known_error": "In our tests of r²SCAN on three strongly magnetic metals, the net moment's fall with pressure was within 12% of the measured one in two of them, but three times too small in YFe₂, and in 29 crystals whose d ln m/d ln V was 1 or more, another meta-GGA found no magnetic order in half, and typically differed by a factor of two in the rest."}, "notes": ["The remaining notes are on the crystal's structure and ground state.", "r²SCAN puts the magnetic metals Cr, Fe and Co too low in energy beside many of their compounds, so one that has been made can seem unstable, most of all where that element is among its competing phases.", "r²SCAN can give a metal moments that are too large, or that the real one lacks, and can choose the wrong order."], "structure": {"cell": {"a": 6.097}, "sites": [["Sc", "4a", 0, 0, 0], ["Co", "4c", 0.25, 0.25, 0.25], ["Ru", "4d", 0.75, 0.75, 0.75], ["Al", "4b", 0.5, 0.5, 0.5]], "relaxed_in": "r²SCAN", "starting_structure": "a calculated one from the Open Quantum Materials Database"}, "values": {"log_moment_slope_with_log_volume": 6.91, "hydrostatic_bulk_modulus_GPa": 131}, "ground_state": {"method": "r²SCAN", "program": "dft", "energy_above_hull_meV_per_atom": 54, "magnetic_order": "antiferromagnetic"}, "notes_on_the_results": {"notes": ["With 2% less and more volume (steps of 0.02 in ln V), and the shape and atoms relaxed, in the same magnetic order, the pressure changes by +2.67 and −2.56 GPa, which is a bulk modulus of 131 GPa.", "The integral of the spin density's size, which is 0.33 μB per atom, changes by −15.81% when squeezed and by +11.85% when stretched, so d ln m/d ln V is 6.91."]}, "run_times": {"this_property": ["r²SCAN relaxation in a fixed cell, 5 runs (8 atoms, 864 k-points, spin-polarised): from 9 s (1 step) to 47 s (3 steps) on 16 vCPUs, summing to 2.0 min."]}}